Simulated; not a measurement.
{"formula": "K6H2ICl3", "space_group": "C2/m", "property": "band gap", "method": {"name": "HSE06, without phonons or spin–orbit coupling, but for the values that name the coupling", "program": "dft"}, "notes": ["HSE06's band edges were sought on its k-mesh, at points where the ground state's bands lie at or near their edges, and where its own levels pointed to a narrower gap. So a place that symmetry doesn't fix is usually taken from those bands, and is only rough.", "The change that spin–orbit coupling makes to the gap is from HSE06 made self-consistent with it.", "Coordinates of k are in the reciprocal axes of the conventional cell."], "structure": {"cell": {"a": 19.237, "b": 4.437, "c": 8.91, "beta": 103.45}, "sites": [["K", "4i", 0.172, 0, 0.5743], ["K", "4i", 0.1763, 0, 0.0994], ["K", "4i", 0.4915, 0, 0.7216], ["H", "4i", 0.3274, 0, 0.6551], ["I", "2a", 0, 0, 0], ["Cl", "2c", 0, 0, 0.5], ["Cl", "4i", 0.3375, 0, 0.1726]], "relaxed_in": "r²SCAN+rVV10", "starting_structure": "a calculated one from the Alexandria database"}, "values": {"band_gap_eV": 4.69, "gap_type": "indirect", "valence_top_at": "near k = (1, 0.4, 0)", "conduction_bottom_at": "zone-boundary point k = (1, 0, −0.5)", "least_direct_gap_eV": 4.78, "least_direct_gap_at": "zone-boundary point k = (1, 0, −0.5)", "band_gap_with_spin_orbit_eV": 4.69, "least_direct_gap_with_spin_orbit_eV": 4.77}, "ground_state": {"method": "r²SCAN+rVV10", "program": "dft", "energy_above_hull_meV_per_atom": 50, "band_gap_eV": 4.06, "band_gap_with_spin_orbit_eV": 4.06, "magnetic_order": "none"}, "notes_on_the_results": {"on_the_method": {"known_error": "In our tests on ten ionic halides to which it gave 4 to 6 eV, HSE06 was 1.1 to 2.6 eV narrower than the measured band gap."}}, "run_times": {"this_property": ["HSE06 single point with band energies, 2 runs (12 atoms, 15 k-points): 21 s (bands at 2 k-points) and 22 s (bands at 8 k-points) on 16 vCPUs (Intel Xeon).", "HSE06+SOC single point with band energies (12 atoms, 15 k-points, bands at 2 k-points): 70 s on 16 vCPUs (Intel Xeon).", "Together these used 30 vCPU-minutes."]}}